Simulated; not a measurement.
{"formula": "PtSnSe", "space_group": "Pca2_1", "property": "point defect", "of": {"defect": "Br on Se's site"}, "method": {"name": "r²SCAN supercell at one k-point, searched from several starting structures in PBEsol, corrected for its size, and set against HSE06's band edges", "program": "VASP 6.6.1, with our DFT code for the band edges and the permittivity, and pydefect 0.10.1 for the correction", "known_error": "Twenty donors' levels were 0.15 eV from measured ones on average, but the seven deeper than 0.1 eV were 0.4 off and the worst 1.4; formation energies were 0.5 eV off for Schottky and Frenkel pairs, nearly all in halides, and a like calculation of neutral oxygen vacancies was 0.8 eV off."}, "notes": ["Charges from +1 to −1 were calculated, in a supercell of 48 atoms whose images lie 10.9 Å apart. There, at one mean-value k-point, away from Γ, VASP relaxed ten defect structures with PBEsol, and then, with r²SCAN, the best at each charge that the defect held. A relaxation stops, often at its first step in the second functional, once it is predicted to gain under 4 meV more in the first or 8 meV in the second, and that gain is counted. One that runs out of steps may have up to 50 meV left. The size correction (after Kumagai and Oba) uses a static permittivity of 25 to 29 by axis.", "Br₂ is taken as no richer than at 1000 K and 1 bar, and all else is at 0 K.", "Only the nearest neighbours are listed, so longer bonds may be left out."], "caution": "Some of these results are doubtful; see the notes after them.", "structure": {"cell": {"a": 6.319, "b": 6.335, "c": 6.297}, "sites": [["Pt", "4a", 0.0009, 0.2457, 0], ["Sn", "4a", 0.1207, 0.6276, 0.1201], ["Se", "4a", 0.1223, 0.1286, 0.3783]], "relaxed_in": "r²SCAN", "starting_structure": "a calculated one from the Materials Cloud three-dimensional crystals database, as copied in the data set Massive Atomic Diversity"}, "values": {"host_band_gap_eV": 0.64, "stable_charges": [1, 0], "further_charges_may_be_stable": true, "transition_levels": [{"charges": "+1/0", "above_valence_band_eV": 0.64, "below_conduction_band_eV": 0.0, "kind": "shallow donor"}], "formation_energy_with_fermi_level_at_valence_band_top_eV": {"+1": 0.49, "0": 1.13}, "formation_energy_with_fermi_level_in_mid_gap_eV": 0.81, "growth_for_these_energies": {"favours_the_defect": "most", "chemical_potentials_from_elements_at_0_K_eV": {"Br": -1.08, "Se": -0.7}, "in_equilibrium_with": ["Br₂ gas at 1000 K and 1 bar", "solid PtSn from the Materials Project"]}}, "ground_state": {"method": "r²SCAN", "program": "our DFT code", "energy_above_hull_meV_per_atom": 0, "magnetic_order": "none"}, "notes_on_the_results": {"notes": ["Aligned by the mean electrostatic potential, HSE06's valence-band top lies 0.18 eV below r²SCAN's, and its conduction-band bottom 0.03 eV above r²SCAN's, whose gap is 0.43 eV with the supercell's settings. These values leave out spin–orbit coupling, which hardly changes the ground state's gap. Unless it is said below, a deep level stays put while those edges move, so its depth changes by that edge's shift.", "The level (+1/0) is shallow: no deeper state of its electron was found by a search that began in PBEsol, and a hydrogen-like model with a calculated band mass of 0.18 free-electron masses binds it by under 0.01 eV.", "At a charge of +1, it has 3 Pt at 2.67 to 2.71 Å and 1 Sn at 2.81 Å, where Se had 3 Pt at 2.61 Å and 1 Sn at 2.66 Å.", "This method can miss carriers that trap themselves on low-spin Co in its oxides, so it may miss one on Pt here, and a shallow level may in truth be deep. At a charge of −1 the extra electrons spread widely from each of the search's usual starting structures that settled in PBEsol, whose conduction band lies too low. So four distorted starting structures were relaxed again at a k-point where that band lies 0.20 eV higher. None gave a settled structure with those electrons localised in the gap. A DX centre isn't ruled out.", "The remaining notes are on the crystal's structure and ground state.", "In r²SCAN, a gap as narrow as this crystal's is often half the real one, or less."]}, "run_times": {"this_property": ["Our DFT code, r²SCAN single point (12 atoms, 36 k-points): 12 s on 4 vCPUs (AMD EPYC).", "Our DFT code, HSE06 single point with band energies, 2 runs (12 atoms, 54 k-points): 1.8 min (bands at 1 k-point) and 2.9 min (bands at 6 k-points) on 16 vCPUs (AMD EPYC).", "Our DFT code, HSE06 single point (12 atoms, 54 k-points): 75 s on 16 vCPUs (AMD EPYC).", "Our DFT code, r²SCAN single point with band energies (12 atoms, 5×5×5 k-mesh, bands at 4 k-points): 19 s on 4 vCPUs (AMD EPYC).", "Our DFT code, r²SCAN DFPT Γ-point phonons, permittivity and Born charges with their ground state (12 atoms, 150 k-points, 576-point k-mesh for the density and further k-points of its own for the field's response): 5.6 min on 16 vCPUs (AMD EPYC).", "pydefect, finite-size charge corrections, 9 runs: 2 s each on 4 vCPUs (Intel Xeon), summing to 18 s.", "Its runs, timed or not, include those on the perfect crystal, and any on an element, but not those behind its hull of competing phases."]}}